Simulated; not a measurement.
{"step": "Ir(cyclo[C(CHCH3)CHCHCHCH])(chd)* → Ir(chd)* + cyclo[C(CHCH3)CHCHCHCH]*", "abbreviations": {"chd": "1,3-cyclohexadiene, C6H8"}, "face": "Ir(111)", "about": "Part of a network of reactions for the thermal atomic layer deposition of Ir on itself. The slab was cut from the crystal at rev-vdW-DF2's lattice (a = 3.859 Å), and is 11.1 Å thick, with its lowest 67% of atoms held. In rev-vdW-DF2's tests of this slab with Cl, CO and an adatom, a finer k-mesh than the energies' moved an energy of adsorption by up to 0.02 eV (1.0%), a wider cell (where the site was the same) by 0.05 eV (2.3%), and more held layers by 0.06 eV (2.9%), where the percentages are of those energies' mean size.", "method": "Plane-wave PAW DFT in our DFT code. rev-vdW-DF2 made the structures and vibrations, from starts that learned potentials proposed, and r²SCAN+rVV10, optB88-vdW and RPBE are single points on those structures. optB88-vdW is close kin to rev-vdW-DF2, so their agreement shows little, and RPBE has no dispersion, so it binds large fragments too weakly. A star marks what is adsorbed. Each fragment is alone in its cell on a clean face, where a film that grows is crowded and rough. Energies are electronic, with no zero-point energy unless they say so. The slab is Ir150, with its lowest 100 atoms held, in a cell of 1.61 nm² by 30 Å, with a dipole correction. Its k-mesh is 2×2 shifted for structures and 3×3 shifted for energies, which are extrapolated from a Gaussian smearing of 0.2 eV. Each energy had a search for lower electronic states. rev-vdW-DF2's also tested for a magnet, and the other methods have spin only where it found one. Wavenumbers are with the slab held still, so by the reduced mass the stretch of a bond to one of its atoms is too low, by up to about half where that atom is much the lighter. Reactants and products are each at their lowest found, and apart, from runs that aren't among those timed here. Atoms count as bonded within 1.22 times the sum of their covalent radii plus 0.1 Å, and hollows of different stacking aren't told apart.", "search": "The learned potential PET-MAD began 32 scans, and refined the lowest, which it also tried at 24 other places. Another learned potential climbed from 32 copies of the lowest tops. DFT tried 3 of the lowest paths, and a lower one may exist. Moves between sites and conformers are taken to be faster than the step. One calculator jumped between all these structures, which is the likely cause of any warning on its trajectory's energy.", "known_errors": ["Against 15 barriers of small molecules on Ru, Rh, Ir and NiAl, derived from measurements (three are those of functionals that match molecular beams, one of them RPBE), the mean absolute error was 0.41 eV (46% of the mean size) in rev-vdW-DF2, 0.50 (55%) in r²SCAN+rVV10, 0.35 (39%) in optB88-vdW and 0.16 (18%) in RPBE. On average rev-vdW-DF2 put the 7 from the gas 0.56 eV (77%) too low, the 5 splittings on the surface 0.29 eV (31%) too low and the 3 recombinations 0.28 eV (22%) too high. In rev-vdW-DF2, 29 differences between them of over 0.2 eV (0.87 on average) were 58% off, and 86% had the right sign. So rev-vdW-DF2 missed our pass mark (0.2 eV and 25%, with differences under 50% off and 85% right in sign). RPBE met it. Trends between faces are barely tested. No measured case had a halogen, a precursor or a large ligand, or was on Mo or a silicide.", "In all 26 whole reactions that were checked against tabulated enthalpies (of metal halides, carbonyls and RuO₄), all four methods put the way from the gaseous precursor to the film too far uphill, by a mean 1.6 to 1.9 eV a molecule (47% to 57% of the mean size). Their spread doesn't show this error, and how it's shared among the steps is unknown.", "A random 162 steps were searched again on PET-MAD alone, about three times as hard and from another seed. In rev-vdW-DF2 its top was over 0.1 eV lower (about 14% of a typical barrier) in 24, and that much higher in 11. Only 10 of the lower ones were converged saddles that lead to the products, and those were at most 0.5 eV lower.", "As a test of the program alone, VASP made r²SCAN+rVV10 single points on the same structures for 1099 steps of smaller fragments without spin. Its barriers differed from our DFT code's by a mean 0.004 eV (0.6% of their mean size), and by at most 0.03."], "outcome": "The top is a saddle that was converged on DFT's forces, with a negative curvature along its mode. DFT relaxations from its two sides gave the structures before and after it. Those could stop at 0.05 eV/Å, so either may be a shelf and no true minimum.", "top_above_the_reactants_eV": {"rev-vdW-DF2": 0.51, "r²SCAN+rVV10": 0.59, "optB88-vdW": 0.47, "RPBE": 0.25, "range": "0.34 eV, 75% of their mean size (0.12 eV without RPBE)"}, "reaction_energy_eV": {"rev-vdW-DF2": -0.46, "r²SCAN+rVV10": -0.48, "optB88-vdW": -0.48, "RPBE": -1.16, "range": "0.70 eV, 109% of their mean size (0.02 eV without RPBE)", "signs": "agree"}, "rates": {"about": "By transition-state theory, at kT/h over the highest in free energy of the top and the two sides, with no tunnelling, diffusion or count of equivalent paths. Where two fragments meet, a constant is per site, and is to be multiplied by both coverages. The adsorbate's atoms vibrate harmonically on a rigid slab, with imaginary modes and those under 50 cm⁻¹ raised to that, which understates the entropy of what is loosely bound.", "°C": [200, 300, 400], "forward": {"rev-vdW-DF2_zero_point_change_to_the_top_eV": 0.0, "rev-vdW-DF2_prefactor_over_the_top_at_300_°C_per_s": "7.7e+13", "log10_rate_constant_per_s": {"rev-vdW-DF2": [8.4, 9.5, 10.2], "r²SCAN+rVV10": [7.5, 8.7, 9.5], "optB88-vdW": [8.8, 9.8, 10.5], "RPBE": [11.2, 11.7, 12.1], "range": [3.7, 3.0, 2.6], "range_without_RPBE": [1.3, 1.1, 1.0]}}, "backward": {"rev-vdW-DF2_zero_point_change_to_the_top_eV": -0.05, "rev-vdW-DF2_prefactor_over_the_top_at_300_°C_per_s": "1.1e+12", "log10_rate_constant_per_s": {"rev-vdW-DF2": [2.2, 3.9, 5.1], "r²SCAN+rVV10": [1.1, 3.0, 4.4], "optB88-vdW": [2.5, 4.2, 5.3], "RPBE": [-2.4, 0.1, 1.9], "range": [4.9, 4.1, 3.4], "range_without_RPBE": [1.4, 1.2, 0.9]}}}, "in_rev-vdW-DF2": {"apart": {"Ir(cyclo[C(CHCH3)CHCHCHCH])(chd)*": "Ir to 3 Ir; C to 1 Ir (×6)", "Ir(chd)*": "Ir to 3 Ir", "cyclo[C(CHCH3)CHCHCHCH]*": "C to 1 Ir (×5)"}, "along_the_path": {"before": {"eV_against_the_top_on_the_structures_mesh": -0.39, "parting_Ir1–C11_Å": 2.13, "bonded": "Ir to 3 Ir; C to 1 Ir (×5)"}, "top": {"eV_against_the_top_on_the_structures_mesh": 0.0, "parting_Ir1–C11_Å": 2.58, "bonded": "Ir to 3 Ir; C to 1 Ir (×5)"}, "after": {"eV_against_the_top_on_the_structures_mesh": -0.46, "parting_Ir1–C11_Å": 3.15, "bonded": "Ir to 3 Ir; C to 1 Ir (×5)"}}, "at_the_top": {"bonds_to_the_slab_Å": {"Ir1–Ir(s)": [2.49, 2.61, 2.83], "C6–Ir(s)": [2.16], "C8–Ir(s)": [2.45], "C9–Ir(s)": [2.18], "C13–Ir(s)": [2.18], "C15–Ir(s)": [2.11]}, "own_bonds_Å": {"C2–C6": 1.52, "C6–C8": 1.47, "C8–C9": 1.45, "C9–C11": 1.48, "C11–C13": 1.46, "C8–C15": 1.48, "C13–C15": 1.5, "Ir1–C17": 2.15, "Ir1–C19": 2.2, "C17–C19": 1.44, "Ir1–C21": 2.28, "C19–C21": 1.42, "C21–C23": 1.5, "C23–C26": 1.54, "Ir1–C29": 2.17, "C17–C29": 1.43, "C26–C29": 1.52}, "bader_charge_e": 0.05, "bader_charges_e": {"Ir1": 0.26, "C2": 0.03, "C6": -0.06, "C8": -0.06, "C9": -0.09, "C11": -0.09, "C13": -0.08, "C15": -0.1, "C17": -0.11, "C19": -0.1, "C21": -0.06, "C23": 0.04, "C26": 0.04, "C29": -0.06}, "work_function_eV": {"clean": 5.75, "with_it": 4.3}, "d_band_centre_of_the_bonded_atoms_when_clean_eV": -2.13, "largest_move_of_a_slab_atom_Å": 0.24, "wavenumbers_cm-1": "188i 48 58 75 92 94 114 132 138 188 212 217 234 267 270 293 337 357 392 415 444 469 508 519 549 581 608 641 659 762 785 812 828 832 845 849 867 883 888 918 921 925 934 955 970 977 992 993 1015 1026 1049 1057 1102 1126 1143 1158 1168 1210 1244 1250 1252 1270 1297 1318 1328 1346 1370 1384 1388 1392 1420 1422 1424 1447 2780 2892 2900 2912 2935 2947 2969 3009 3030 3044 3052 3055 3068 3068 3078 3107", "structure_Å": "Ir1 0.00 0.00 2.08; C2 -3.42 6.29 3.05; H3 -4.41 5.98 2.68; H4 -3.37 7.38 3.00; H5 -3.33 5.98 4.11; C6 -2.29 5.69 2.23; H7 -1.31 6.09 2.54; C8 -2.25 4.22 2.14; C9 -1.07 3.37 2.25; H10 -0.14 3.75 2.69; C11 -1.55 2.00 2.56; H12 -1.25 1.55 3.50; C13 -2.97 1.95 2.22; H14 -3.62 1.23 2.72; C15 -3.45 3.37 2.08; H16 -4.34 3.67 2.65; C17 0.57 0.16 4.15; H18 0.56 1.14 4.63; C19 -0.60 -0.68 4.09; H20 -1.56 -0.34 4.48; C21 -0.47 -1.86 3.31; H22 -1.39 -2.39 3.05; C23 0.78 -2.69 3.35; H24 0.70 -3.42 4.18; H25 0.83 -3.29 2.42; C26 2.04 -1.81 3.49; H27 2.76 -2.05 2.69; H28 2.55 -1.99 4.45; C29 1.69 -0.34 3.40; H30 2.52 0.35 3.23; Ir(s) -1.13 -1.14 0.02; Ir(s) 1.65 -1.08 0.05; Ir(s) 0.37 1.33 0.01; Ir(s) -2.43 6.05 0.11; Ir(s) -1.02 3.66 0.09; Ir(s) -2.44 1.25 0.23; Ir(s) -3.84 3.64 0.02"}}, "notes": ["Whatever has over nine atoms other than H is in a wider cell than the rest. Each energy is taken against its own cell's clean slab."], "doubts": ["Some of these results are doubtful; see the notes after them."], "notes_on_the_results": {"doubts": ["Ir(cyclo[C(CHCH3)CHCHCHCH])(chd)* has a ring that lies on the slab, and holds its Ir by only one carbon, so it's well on the way to splitting."]}, "run_times": ["a search for a fragment's poses with the learned potential PET-MAD (180 atoms): 2,316 s on 16 vCPUs (AMD EPYC).", "a search for a step's saddles with the learned potential PET-MAD (180 atoms): 3,558 s on 16 vCPUs (AMD EPYC).", "rev-vdW-DF2 search for a saddle and its ends in our DFT code, with the learned potential PET-MAD choosing the steps (180 atoms): 3,995 s on 16 vCPUs (AMD EPYC).", "rev-vdW-DF2 relaxation of a slab in our DFT code (150 atoms): 177 s on 16 vCPUs (AMD EPYC).", "a run of our DFT code that needed more memory, 2 runs (150 to 180 atoms): 253 to 260 s each on 16 vCPUs (AMD EPYC).", "rev-vdW-DF2 single point on a slab in our DFT code, with a search for lower electronic states, 2 runs (150 to 180 atoms): 962 to 1,101 s each on 32 vCPUs (AMD EPYC).", "r²SCAN+rVV10 single point on a slab in our DFT code, with a search for lower electronic states, 2 runs (150 to 180 atoms): 475 to 748 s each on 16 vCPUs (AMD EPYC).", "optB88-vdW single point on a slab in our DFT code, with a search for lower electronic states, 2 runs (150 to 180 atoms): 189 to 235 s each on 16 vCPUs (AMD EPYC).", "RPBE single point on a slab in our DFT code, with a search for lower electronic states, 2 runs (150 to 180 atoms): 123 to 188 s each on 16 vCPUs (AMD EPYC).", "rev-vdW-DF2 single point on a slab in our DFT code, with a search for lower electronic states (150 atoms): 111 s on 16 vCPUs (AMD EPYC).", "searches for saddles and their ends with a learned potential, and not DFT (180 atoms): 44 s on one shared H100.", "rev-vdW-DF2 force constants of an adsorbate by finite differences in our DFT code, 5 runs (180 atoms): 2,672 to 3,257 s each on 16 vCPUs (AMD EPYC)."]}